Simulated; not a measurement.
{"formula": "AgCrSe2", "space_group": "R-3m", "property": "band gap", "method": {"name": "HSE06, without phonons or spin–orbit coupling", "program": "dft", "known_error": "In our tests on 44 magnetic insulators of 3d metals, HSE06 missed the measured gap, mostly an edge of absorption, by 0.7 eV on average, and was usually too wide."}, "notes": ["Whether the gap is direct is judged in the zone of the magnetic cell, which is twice as large as the crystal's primitive cell and folds its bands.", "HSE06 can open a false gap in a magnetic chalcogenide, pnictide or intermetallic compound of V, Cr, Fe, Co or Ni that is really a metal, or make a real gap far too wide: in one of our tests three times the measured one.", "The remaining notes are on the crystal's structure and ground state.", "The crystal lies 33 meV per atom above another structure of this formula, a measured one (COD 9012117) in space group R3m.", "r²SCAN can choose the wrong magnetic order, or give one to a crystal that really has none."], "values": {"band_gap_eV": 0.77, "gap_type": "indirect", "least_direct_gap_eV": 1.54}, "measured": ["Measured on AgCrSe2 (ordered layered phase, R3m): band gap 0.5 eV (single crystal, optical conductivity from reflectivity).", "Measured on CrAgSe2 (R3m): smallest direct gap 0.84 eV (film, 100 nm, optical absorption edge)."], "structure": {"cell": {"a": 3.72, "c": 19.918}, "sites": [["Ag", "3a", 0, 0, 0], ["Cr", "3b", 0, 0, 0.5], ["Se", "6c", 0, 0, 0.2372]], "relaxed_in": "r²SCAN", "starting_structure": "a calculated one from the Alexandria database"}, "ground_state": {"method": "r²SCAN", "program": "dft", "energy_above_hull_meV_per_atom": 33, "band_gap_eV": 0.42, "magnetic_order": "antiferromagnetic"}, "run_times": {"this_property": ["HSE06 single point with band energies, 2 runs (8 atoms, 49 k-points, bands at 5 k-points, spin-polarised): 39 to 48 s each on 16 vCPUs (AMD EPYC).", "PBEsol+U single point, 3 runs (8 atoms, 16 k-points, spin-polarised): 4 to 5 s each on 4 vCPUs (AMD EPYC), summing to 14 s.", "PBEsol+U search for the lowest filling of the orbitals (8 atoms, 16 k-points, spin-polarised, light settings): 26 s on 4 vCPUs (AMD EPYC).", "PBEsol+U single point, 3 runs (8 atoms, 16 k-points, spin-polarised): 7 to 8 s each on 4 vCPUs (AMD EPYC), summing to 23 s.", "Together these used 27 vCPU-minutes."]}}